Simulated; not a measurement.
{"formula": "Cs3AlF6", "space_group": "R-3", "property": "refractive index and optical absorption", "method": {"name": "r²SCAN by independent particles, moved to HSE06's gap, without excitons, local fields, phonons or spin–orbit coupling", "program": "dft", "known_error": "In our tests on 54 crystals with direct gaps over 1.2 eV, it missed the refractive index measured below the gap by 3% on average, while Abbe numbers were about a quarter too high, and absorption near the edge was often only half the measured."}, "notes": ["The onsets rest on HSE06's gap, which is too narrow in such halides, and leave out excitons, which lower a real edge and so take back part of that error. In our tests on five, that gap lay from 1.5 eV under the measured edge of absorption to 0.3 above it.", "The remaining notes are on the crystal's structure and ground state.", "The gap of a halide in r²SCAN is typically 25 to 35% too narrow, by our tests."], "values": {"refractive_index_at_long_wavelengths": 1.49, "electronic_permittivity": 2.22, "refractive_index_at_589_nm": 1.5, "birefringence_at_long_wavelengths": 0.0, "birefringence_at_589_nm": 0.0, "abbe_number": 91, "onset_of_direct_absorption_at_1_per_μm_eV": 9.02, "onset_above_band_gap_eV": 0.45, "onset_of_direct_absorption_at_10_per_μm_eV": 9.68, "direct_absorption_at_589_nm_per_μm": 0, "efficiency_of_an_ideal_solar_cell_0.5_μm_thick_by_direct_absorption_percent": 0.0}, "structure": {"cell": {"a": 6.594, "c": 15.84}, "sites": [["Cs", "3a", 0, 0, 0], ["Cs", "6c", 0, 0, 0.2517], ["Al", "3b", 0, 0, 0.5], ["F", "18f", 0.0758, 0.504, 0.233]], "relaxed_in": "r²SCAN", "starting_structure": "a calculated one from the Open Quantum Materials Database"}, "ground_state": {"method": "r²SCAN", "program": "dft", "energy_above_hull_meV_per_atom": 8, "magnetic_order": "none"}, "notes_on_the_results": {"notes": ["Every transition is moved up by 1.21 eV, which makes the least direct gap 8.62 eV, as in HSE06. The band gap in HSE06 is 8.57 eV, and without phonons nothing is absorbed between the two.", "The transition across r²SCAN's least direct gap, at Γ, is forbidden or nearly so: its Kane energy 2|p|²/m is under 0.01 eV. The first transition at that point whose mean Kane energy is 1 eV or more lies 0.40 eV higher.", "Direct absorption that is under 1 per μm, but can still matter in a thick piece, begins at the least direct gap of 8.62 eV.", "Up to 16 eV, the mean ε₂, smoothed by 0.1 eV, has peaks of 2.1 at 11.5 eV, 1.3 at 12.5 eV and 6.6 at 14.9 eV.", "The remaining notes are on the crystal's structure and ground state.", "The crystal lies 8 meV per atom above another structure of this formula, one built by analogy with a form of K₃AlF₆, in space group I4/m."]}, "run_times": {"this_property": ["HSE06 single point with band energies (10 atoms, 3×3×3 k-mesh, bands at 3 k-points): 10 s on 16 vCPUs (AMD EPYC).", "r²SCAN single point with independent-particle optics (10 atoms, 98 k-points, 81 bands, k·p interpolation between the k-points): 31 s on 4 vCPUs (AMD EPYC).", "r²SCAN single point with independent-particle optics (10 atoms, 98 k-points, 1 k-point for the optics, 28 empty bands): 7 s on 4 vCPUs (AMD EPYC).", "Together these used 5.2 vCPU-minutes."]}}